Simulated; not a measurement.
{"formula": "ZnSiP2", "space_group": "I-42d", "property": "point defect", "of": {"defect": "P on Zn's site"}, "method": {"name": "r²SCAN supercell at one k-point, searched from several starting structures in PBEsol, corrected for its size, and set against HSE06's band edges", "program": "VASP 6.6.1, with our DFT code for the band edges and the permittivity, and pydefect 0.10.1 for the correction", "known_error": "This sort of defect wasn't checked systematically, but donors' levels deeper than 0.1 eV were 0.4 eV from measured ones on average, and anion vacancies' 0.6 eV; formation energies were 0.5 eV off for Schottky and Frenkel pairs, nearly all in halides, and a like calculation of neutral oxygen vacancies was 0.8 eV off."}, "notes": ["Charges from +3 to −1 were calculated, in a supercell of 48 atoms whose images lie 10.0 Å apart. There, at one mean-value k-point, away from Γ, VASP relaxed 17 defect structures with PBEsol, and then, with r²SCAN, the best at each charge that the defect held. A relaxation stops, often at its first step in the second functional, once it is predicted to gain under 4 meV more in the first or 8 meV in the second, and that gain is counted. One that runs out of steps may have up to 50 meV left. The size correction (after Kumagai and Oba) uses a static permittivity of 11.2 to 11.3 by axis.", "The remaining notes are on the crystal's structure and ground state.", "The gap in r²SCAN is typically 20 to 30% too narrow, by our tests."], "caution": "Some of these results are doubtful; see the notes after them.", "values": {"host_band_gap_eV": 1.99, "stable_charges": [3, 2, 1, 0, -1], "transition_levels": [{"charges": "+3/+2", "above_valence_band_eV": 0.15, "below_conduction_band_eV": 1.83}, {"charges": "+2/+1", "above_valence_band_eV": 0.6, "below_conduction_band_eV": 1.39}, {"charges": "+1/0", "above_valence_band_eV": 1.31, "below_conduction_band_eV": 0.68}, {"charges": "0/-1", "above_valence_band_eV": 1.59, "below_conduction_band_eV": 0.4}], "formation_energy_with_fermi_level_at_valence_band_top_eV": {"+3": 0.23, "+2": 0.39, "+1": 0.99, "0": 2.3, "-1": 3.89}, "formation_energy_with_fermi_level_in_mid_gap_eV": 1.98, "growth_for_these_energies": {"favours_the_defect": "most", "chemical_potentials_from_elements_at_0_K_eV": {"P": 0.0, "Zn": -1.14}, "in_equilibrium_with": ["elemental P", "solid SiP₂ from the Materials Project"]}, "opposite_growth": {"chemical_potentials_from_elements_at_0_K_eV": {"P": -0.81, "Zn": 0.0}, "in_equilibrium_with": ["elemental Si", "elemental Zn"], "adds_to_formation_energy_eV": 1.95}, "unpaired_electrons": {"+3": 0, "+2": 1, "+1": 0, "0": 1, "-1": 0}, "capture_of_a_carrier": {"charge_before": 0, "captures": "hole", "zero_phonon_line_eV": 1.31, "relaxation_energy_eV": 0.46, "mean_phonon_energy_meV": 29, "huang_rhys_factor": 15.9, "classical_barrier_to_nonradiative_capture_eV": 0.39, "emission_peak_if_radiative_eV": 0.85, "emission_width_at_300_K_eV": 0.38}}, "structure": {"cell": {"a": 5.378, "c": 10.466}, "sites": [["Zn", "4a", 0, 0, 0], ["Si", "4b", 0, 0, 0.5], ["P", "8d", 0.2668, 0.25, 0.125]], "relaxed_in": "r²SCAN", "starting_structure": "a calculated one from the Open Quantum Materials Database"}, "ground_state": {"method": "r²SCAN", "program": "our DFT code", "energy_above_hull_meV_per_atom": 0, "magnetic_order": "none"}, "notes_on_the_results": {"notes": ["Aligned by the mean electrostatic potential, HSE06's valence-band top lies 0.33 eV below r²SCAN's, and its conduction-band bottom 0.10 eV above r²SCAN's, whose gap is 1.57 eV with the supercell's settings. Unless it is said below, a deep level stays put while those edges move, so its depth changes by that edge's shift.", "At a charge of +3, it has 4 P at 2.29 Å, where Zn had 4 P at 2.36 Å. At a charge of +2, with one unpaired electron and 72% of the atoms' spin on three P, it has 4 P at 2.30 to 2.40 Å, where Zn had 4 P at 2.36 Å. At a charge of +1, it has 4 P at 2.33 to 2.43 Å, where Zn had 4 P at 2.36 Å. At a charge of 0, with one unpaired electron and 72% of the atoms' spin on two P, it has 4 P at 2.25 to 2.70 Å, where Zn had 4 P at 2.36 Å, and lies 0.5 Å off the site. At a charge of −1, it has 3 P at 2.22 to 2.35 Å, where Zn had 4 P at 2.36 Å (of which 1 P is now 3.01 Å away), and lies 0.8 Å off the site.", "At a charge of 0 the defect can capture a hole from the valence-band top, which frees 1.31 eV. The atoms then move, by 2.6 amu^½ Å in mass-weighted distance, and give 0.46 eV to phonons, so the emission peaks at 0.85 eV. Of that relaxation, 0.02 eV is the correction for the cell's size, mostly for the ions' polarisation beyond it. The motion and its forces are only those within the cell. By the forces that set off that motion, the phonons' mean energy is 29 meV, and so the Huang–Rhys factor is 16. That makes the band 0.27 eV wide at half its height in the cold, and 0.38 eV at 300 K. The two states' parabolas cross 0.39 eV up, which is the classical barrier to capture without light. Any error in HSE06's gap passes into these energies. Stiff modes rule the phonons' mean energy, so the Huang–Rhys factor is a lower bound. In our tests in GaN, this method's emission peaks were 0.15 to 0.9 eV too low.", "That near the valence-band top, and at so high a charge, (+3/+2) may not lie in the gap at all, given the error of the correction for the cell's size.", "The size correction reaches 1.9 eV, so the energy at a charge of +3 is less sure. The level (+3/+2) lies inside r²SCAN's own valence band, and would leave the gap if it moved with that edge to HSE06's. Only the nearest neighbours are listed, so longer bonds may be left out."]}, "run_times": {"this_property": ["Our DFT code, r²SCAN single point (8 atoms, 75 k-points): 4 s on 4 vCPUs (AMD EPYC).", "Our DFT code, HSE06 single point with band energies (8 atoms, 75 k-points, bands at 2 k-points): 25 s on 16 vCPUs (AMD EPYC).", "Our DFT code, r²SCAN single point with band energies (8 atoms, 147 k-points, bands at 4 k-points): 4 s on 4 vCPUs (AMD EPYC).", "Our DFT code, r²SCAN DFPT Γ-point phonons, permittivity and Born charges with their ground state (8 atoms, 5×5×5 k-mesh, further k-points of its own for the field's response): 18 s on 16 vCPUs (AMD EPYC).", "pydefect, finite-size charge corrections, 20 runs: 2 to 3 s each on 4 vCPUs, summing to 43 s.", "Its runs, timed or not, include those on the perfect crystal, and any on an element, but not those behind its hull of competing phases."]}}